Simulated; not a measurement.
{"formula": "NbS2", "space_group": "P-6m2", "property": "Bader charges", "method": {"name": "r²SCAN+rVV10, with Bader's analysis of the density", "program": "our DFT code", "known_error": "In our tests on over 100 crystals, our DFT code's and VASP's mean charges of an element differed by 0.01 e in the median, and by about 0.3 e at most, in perchlorates, where our DFT code's match a calculation with all the electrons."}, "notes": ["A Bader charge is not an oxidation state: in a salt it's usually smaller, and in an alloy it also counts how the atoms share the space.", "Our own script averages the atoms' charges, and gives any maximum of the density on a bond between two like atoms of a non-metal or metalloid to those atoms.", "The remaining notes are on the crystal's structure and ground state.", "r²SCAN+rVV10 can choose the wrong magnetic order, or give one to a crystal that really has none."], "caution": "The crystal's structure or ground state is in some doubt; see the notes after the results.", "values": {"mean_charges_e": {"Nb": 1.74, "S": -0.87}, "mean_basin_volumes_Å3": {"Nb": 12.6, "S": 26.0}}, "structure": {"cell": {"a": 3.339, "c": 6.683}, "sites": [["Nb", "1a", 0, 0, 0], ["S", "2h", "1/3", "2/3", 0.2334]], "relaxed_in": "r²SCAN+rVV10", "starting_structure": "a calculated one from the Alexandria database"}, "ground_state": {"method": "r²SCAN+rVV10", "program": "our DFT code", "energy_above_hull_meV_per_atom": 28, "magnetic_order": "antiferromagnetic", "kind_of_order_is_decided_in_this_method": false}, "notes_on_the_results": {"notes": ["The remaining notes are on the crystal's structure and ground state.", "The crystal lies 28 meV per atom above another structure of this formula, one from the Materials Project in space group P6_3/mmc.", "The magnetic order is undecided, since the lowest states are too close to rank with confidence.", "In its magnetic order, a distortion shifts atoms by up to 0.01 Å, which is averaged out in the structure that is given.", "Calculated moments can open a gap as narrow as this crystal's in one that is really a metal, as r²SCAN's do in TaSe₂, though a real gap may also be wider."]}, "run_times": {"this_property": ["Our DFT code, r²SCAN+rVV10 single point with Bader charges (12 atoms, 1,000 k-points, spin-polarised): 1.9 min on 16 vCPUs (Intel Xeon)."]}}